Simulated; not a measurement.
{"formula": "TlCuThSe3", "space_group": "Cmcm", "property": "point defect", "of": {"defect": "Cu on Tl's site"}, "method": {"name": "r²SCAN+rVV10 supercell at one k-point, searched from several starting structures in PBEsol, corrected for its size, and set against HSE06's band edges", "program": "VASP 6.6.1, with our DFT code for the band edges and the permittivity, and pydefect 0.10.1 for the correction"}, "notes": ["Charges from +2 to −2 were calculated, in a supercell of 48 atoms whose images lie 9.5 Å apart. There, at one mean-value k-point, away from Γ, VASP relaxed 18 defect structures with PBEsol, and then, with r²SCAN+rVV10, the best at each charge that the defect held. A relaxation stops, often at its first step in the second functional, once it is predicted to gain under 4 meV more in the first or 8 meV in the second, and that gain is counted. One that runs out of steps may have up to 50 meV left. The size correction (after Kumagai and Oba) uses a static permittivity of 15 to 21 by axis.", "The remaining notes are on the crystal's structure and ground state.", "r²SCAN+rVV10 puts Cu's and Ag's filled d levels too high, so such a compound's gap is typically 0.6 to 1.1 eV too narrow, and can close."], "caution": "Some of these results are doubtful; see the notes after them.", "values": {"host_band_gap_eV": 2.26, "stable_charges": [0, -2], "transition_levels": [{"charges": "0/-2", "above_valence_band_eV": 2.12, "below_conduction_band_eV": 0.14}], "formation_energy_with_fermi_level_at_valence_band_top_eV": {"0": 0.76, "-1": 3.0, "-2": 5.0}, "formation_energy_with_fermi_level_in_mid_gap_eV": 0.76, "growth_for_these_energies": {"favours_the_defect": "most", "chemical_potentials_from_elements_at_0_K_eV": {"Cu": 0.0, "Tl": -0.62}, "in_equilibrium_with": ["elemental Cu", "solid Cu₂Th₃Se₇ (structure by analogy)", "solid TlCu₂Se₂ from the Materials Project"]}, "opposite_growth": {"chemical_potentials_from_elements_at_0_K_eV": {"Cu": 0.0, "Tl": -0.27}, "in_equilibrium_with": ["solid Tl₂ThSe₃ from Alexandria"], "adds_to_formation_energy_eV": 0.35}, "capture_of_a_carrier": {"charge_before": -2, "captures": "hole", "zero_phonon_line_eV": 2.0, "relaxation_energy_eV": 0.92, "mean_phonon_energy_meV": null, "huang_rhys_factor": null, "classical_barrier_to_nonradiative_capture_eV": null, "emission_peak_if_radiative_eV": 1.08, "emission_width_at_300_K_eV": 0.52}}, "structure": {"cell": {"a": 4.173, "b": 14.232, "c": 10.887}, "sites": [["Tl", "4c", 0, 0.2518, 0.25], ["Cu", "4c", 0, 0.5343, 0.25], ["Th", "4a", 0, 0, 0], ["Se", "4c", 0, 0.9328, 0.25], ["Se", "8f", 0, 0.367, 0.5664]], "relaxed_in": "r²SCAN+rVV10", "starting_structure": "a measured one from the Crystallography Open Database"}, "ground_state": {"method": "r²SCAN+rVV10", "program": "our DFT code", "energy_above_hull_meV_per_atom": 0, "magnetic_order": "none"}, "notes_on_the_results": {"notes": ["Aligned by the mean electrostatic potential, HSE06's valence-band top lies 0.33 eV below r²SCAN+rVV10's, and its conduction-band bottom 0.05 eV above r²SCAN+rVV10's, whose gap is 1.88 eV with the supercell's settings. These values leave out spin–orbit coupling, which narrows the ground state's gap by 0.02 eV. Unless it is said below, a deep level stays put while those edges move, so its depth changes by that edge's shift.", "The level (0/−2) takes more than one electron at once (negative U), and there the charge −1 lies 0.12 eV higher.", "At a charge of 0, it has 3 Se at 2.35 to 2.38 Å, where Tl had 8 Se at 3.32 to 3.82 Å and 3 Cu at 3.73 to 4.02 Å (of which 3 Cu are now 4.12 to 5.18 Å away and 5 Se are now 4.44 to 6.35 Å away), and lies 2.6 Å off the site. At a charge of −2, it has 2 Cu at 2.34 to 2.43 Å, 2 Se at 2.50 to 2.53 Å and 2 Th at 3.00 Å, where Tl had 8 Se at 3.32 to 3.82 Å and 3 Cu at 3.73 to 4.02 Å (of which 1 Cu is now 5.80 Å away and 6 Se are now 3.64 to 4.99 Å away), and lies 1.9 Å off the site, and one Cu atom has moved 0.9 Å towards the defect's site.", "At a charge of −2 the defect can capture a hole from the valence-band top, which frees 2.00 eV. The atoms then rearrange, by 27.7 amu^½ Å in mass-weighted distance, and give 0.92 eV to phonons, so the emission peaks at 1.08 eV. Of that relaxation, 0.08 eV is the correction for the cell's size, mostly for the ions' polarisation beyond it. The motion and its forces are only those within the cell. An atom moves by 1.5 Å or more, so that distance is too long if a like site lies nearer. By the forces that set off that motion, the phonons' mean energy is 11 meV, and so the Huang–Rhys factor is 81. That makes the band 0.24 eV wide at half its height in the cold, and 0.52 eV at 300 K. The two states' parabolas cross 0.31 eV up, which is the classical barrier to capture without light. Any error in HSE06's gap passes into these energies. This capture is at the level (−1/−2), 2.00 eV above the valence-band top and 0.26 eV below the conduction-band bottom. That isn't among the levels above, since the state at a charge of −1 misses being stable by 0.12 eV where it comes nearest. In that state, with one unpaired electron and 75% of the atoms' spin on three Th, it has 3 Se at 2.40 Å, where Tl had 8 Se at 3.32 to 3.82 Å and 3 Cu at 3.73 to 4.02 Å (of which 3 Cu are now 4.13 to 5.23 Å away and 5 Se are now 4.48 to 6.40 Å away), and lies 2.6 Å off the site. One pair of parabolas doesn't describe so long a move, so the phonons' energy, the Huang–Rhys factor and the barrier can't be trusted. In our tests in GaN, this method's emission peaks were 0.15 to 0.9 eV too low.", "Where Cu has a partly filled d or f shell, its levels are less sure, since r²SCAN misplaces such a shell. Much of the conduction-band bottom lies on Th, whose 5f levels r²SCAN+rVV10 misplaces, so the defect's levels are less sure than usual. That near the conduction-band bottom, and at so high a charge, (0/−2) may not lie in the gap at all, given the error of the correction for the cell's size.", "At a charge of 0 it has moved so far that it is really an interstitial beside a vacancy. An electron that might trap itself beside it wasn't sought. Only the nearest neighbours are listed, so longer bonds may be left out."], "on_the_method": {"known_error": "This sort of defect wasn't checked systematically, but donors' levels deeper than 0.1 eV were 0.4 eV from measured ones on average, and anion vacancies' 0.6 eV; formation energies were 0.5 eV off for Schottky and Frenkel pairs, nearly all in halides, and a like calculation of neutral oxygen vacancies was 0.8 eV off."}}, "run_times": {"this_property": ["Our DFT code, r²SCAN single point, 2 runs (12 atoms): 15 s (48 k-points) and 26 s (144 k-points) on 4 vCPUs (AMD EPYC).", "Our DFT code, r²SCAN single point with band energies (12 atoms, 48 k-points, bands at 52 k-points): 11 s on 16 vCPUs (AMD EPYC).", "Our DFT code, r²SCAN single point with band energies (12 atoms, 48 k-points, bands at 16 k-points): 23 s on 4 vCPUs (AMD EPYC).", "Our DFT code, HSE06 single point with band energies (12 atoms, 48 k-points, bands at 2 k-points): 3.6 min on 16 vCPUs (Intel Xeon).", "Our DFT code, r²SCAN single point with band energies (12 atoms, 81 k-points, bands at 4 k-points): 17 s on 4 vCPUs (Intel Xeon).", "Our DFT code, r²SCAN DFPT Γ-point phonons, permittivity and Born charges with their ground state (12 atoms, 81 k-points, further k-points of its own for the field's response): 50 s on 16 vCPUs (AMD EPYC).", "pydefect, finite-size charge corrections, 19 runs: 1 to 4 s each on 4 vCPUs, summing to 33 s.", "Its runs, timed or not, include those on the perfect crystal, and any on an element, but not those behind its hull of competing phases."]}}